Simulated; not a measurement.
{"series": "Responses to fields and strains: ZrO2 with 2 Sc on cation sites, 1 anion vacancy and n uncompensated anion vacancies, in a cell of 32 formula units, stress-free", "what_changes": "the number n", "about": "These values are gathered from the members' own records, and the series may have further members that aren't given here. A pair of members is compared in the methods that have both. The methods disagree on it if two put it in opposite orders, each by more than any stated margin, and it's otherwise too close to tell if one is within that margin. Signs are counted likewise. A percentage is null where the mean size is within the margin. Agreement between methods doesn't show that they're right.", "quantities": [{"quantity": "the polar phase's mean static permittivity", "methods_and_checks": ["DFT, for one domain at 0 K, from structures that the learned potential PET-MAD proposed. Each functional has its own relaxations. Against measurements, the static permittivity of stress-free cells in r²SCAN+rVV10 had errors of −31 to +145% (8 values) in HfO2 and its alloys and −11 to +27% (6 values) in ZrO2 and its alloys."], "members": [{"member": "n = 0 (Zr30Sc2O63)", "r²SCAN+rVV10": 24.9, "r²SCAN": 25.6, "PBEsol": 26.2, "LDA": 24.5, "HSE06": 24.6}, {"member": "n = 1 (Zr30Sc2O62)", "r²SCAN+rVV10": 25.2, "r²SCAN": 26.0, "PBEsol": 26.6, "LDA": 25.1, "HSE06": 24.9}, {"member": "n = 2 (Zr30Sc2O61)", "r²SCAN+rVV10": 25.6, "r²SCAN": 26.3, "PBEsol": 26.9, "LDA": 25.4, "HSE06": 25.2}], "agreement": {"margin": 0.3, "all methods": {"on_each_member's_sign": {"agree": 3, "disagree": 0}, "on_each_pair's_order": {"agree": 1, "disagree": 0, "too_close_to_tell": 2}}, "r²SCAN against r²SCAN+rVV10": {"on_each_member's_sign": {"agree": 3, "disagree": 0}, "on_each_pair's_order": {"agree": 1, "disagree": 0, "too_close_to_tell": 2}, "mean_difference": 0.733, "mean_absolute_difference_as_percent_of_the_mean_size": 2.9, "mean_absolute_difference_in_changes_between_members_as_percent_of_their_mean_size": 14.3}, "PBEsol against r²SCAN+rVV10": {"on_each_member's_sign": {"agree": 3, "disagree": 0}, "on_each_pair's_order": {"agree": 1, "disagree": 0, "too_close_to_tell": 2}, "mean_difference": 1.33, "mean_absolute_difference_as_percent_of_the_mean_size": 5.3, "mean_absolute_difference_in_changes_between_members_as_percent_of_their_mean_size": 14.3}, "LDA against r²SCAN+rVV10": {"on_each_member's_sign": {"agree": 3, "disagree": 0}, "on_each_pair's_order": {"agree": 1, "disagree": 0, "too_close_to_tell": 2}, "mean_difference": -0.233, "mean_absolute_difference_as_percent_of_the_mean_size": 0.9, "mean_absolute_difference_in_changes_between_members_as_percent_of_their_mean_size": 42.9}, "HSE06 against r²SCAN+rVV10": {"on_each_member's_sign": {"agree": 3, "disagree": 0}, "on_each_pair's_order": {"agree": 1, "disagree": 0, "too_close_to_tell": 2}, "mean_difference": -0.333, "mean_absolute_difference_as_percent_of_the_mean_size": 1.3, "mean_absolute_difference_in_changes_between_members_as_percent_of_their_mean_size": 14.3}}}, {"quantity": "the polar phase's e33, in C/m²", "methods_and_checks": ["DFT, for one domain at 0 K, from structures that the learned potential PET-MAD proposed. Each functional has its own relaxations. Signs are for an axis along the polarisation, as counted from the fluorite structure. This quantity wasn't checked against measurements in HfO2 or ZrO2."], "members": [{"member": "n = 0 (Zr30Sc2O63)", "r²SCAN+rVV10": -1.43, "r²SCAN": -1.25, "PBEsol": -1.35, "LDA": -1.57, "HSE06": -1.18}, {"member": "n = 1 (Zr30Sc2O62)", "r²SCAN+rVV10": -1.6, "r²SCAN": -1.4, "PBEsol": -1.52, "LDA": -1.78, "HSE06": -1.29}, {"member": "n = 2 (Zr30Sc2O61)", "r²SCAN+rVV10": -1.9, "r²SCAN": -1.67, "PBEsol": -1.83, "LDA": -2.14, "HSE06": -1.51}], "agreement": {"margin": 0.015, "all methods": {"on_each_member's_sign": {"agree": 3, "disagree": 0}, "on_each_pair's_order": {"agree": 3, "disagree": 0}}, "r²SCAN against r²SCAN+rVV10": {"on_each_member's_sign": {"agree": 3, "disagree": 0}, "on_each_pair's_order": {"agree": 3, "disagree": 0}, "mean_difference": 0.203, "mean_absolute_difference_as_percent_of_the_mean_size": 12.4, "mean_absolute_difference_in_changes_between_members_as_percent_of_their_mean_size": 10.6}, "PBEsol against r²SCAN+rVV10": {"on_each_member's_sign": {"agree": 3, "disagree": 0}, "on_each_pair's_order": {"agree": 3, "disagree": 0}, "mean_difference": 0.0767, "mean_absolute_difference_as_percent_of_the_mean_size": 4.7, "mean_absolute_difference_in_changes_between_members_as_percent_of_their_mean_size": 2.1}, "LDA against r²SCAN+rVV10": {"on_each_member's_sign": {"agree": 3, "disagree": 0}, "on_each_pair's_order": {"agree": 3, "disagree": 0}, "mean_difference": -0.187, "mean_absolute_difference_as_percent_of_the_mean_size": 11.4, "mean_absolute_difference_in_changes_between_members_as_percent_of_their_mean_size": 21.3}, "HSE06 against r²SCAN+rVV10": {"on_each_member's_sign": {"agree": 3, "disagree": 0}, "on_each_pair's_order": {"agree": 3, "disagree": 0}, "mean_difference": 0.317, "mean_absolute_difference_as_percent_of_the_mean_size": 19.3, "mean_absolute_difference_in_changes_between_members_as_percent_of_their_mean_size": 29.8}}}, {"quantity": "the polar phase's d33 with its plane clamped, in pm/V", "methods_and_checks": ["DFT, for one domain at 0 K, from structures that the learned potential PET-MAD proposed. Each functional has its own relaxations. Signs are for an axis along the polarisation, as counted from the fluorite structure. This quantity wasn't checked against measurements in HfO2 or ZrO2."], "members": [{"member": "n = 0 (Zr30Sc2O63)", "r²SCAN+rVV10": -3.77, "r²SCAN": -3.29, "PBEsol": -3.69, "LDA": -4.13, "HSE06": -2.99}, {"member": "n = 1 (Zr30Sc2O62)", "r²SCAN+rVV10": -4.35, "r²SCAN": -3.76, "PBEsol": -4.29, "LDA": -4.85, "HSE06": -3.31}, {"member": "n = 2 (Zr30Sc2O61)", "r²SCAN+rVV10": -5.39, "r²SCAN": -4.64, "PBEsol": -5.38, "LDA": -6.18, "HSE06": -4.0}], "agreement": {"margin": 0.05, "all methods": {"on_each_member's_sign": {"agree": 3, "disagree": 0}, "on_each_pair's_order": {"agree": 3, "disagree": 0}}, "r²SCAN against r²SCAN+rVV10": {"on_each_member's_sign": {"agree": 3, "disagree": 0}, "on_each_pair's_order": {"agree": 3, "disagree": 0}, "mean_difference": 0.607, "mean_absolute_difference_as_percent_of_the_mean_size": 13.5, "mean_absolute_difference_in_changes_between_members_as_percent_of_their_mean_size": 16.7}, "PBEsol against r²SCAN+rVV10": {"on_each_member's_sign": {"agree": 3, "disagree": 0}, "on_each_pair's_order": {"agree": 3, "disagree": 0}, "mean_difference": 0.05, "mean_absolute_difference_as_percent_of_the_mean_size": 1.1, "mean_absolute_difference_in_changes_between_members_as_percent_of_their_mean_size": 4.3}, "LDA against r²SCAN+rVV10": {"on_each_member's_sign": {"agree": 3, "disagree": 0}, "on_each_pair's_order": {"agree": 3, "disagree": 0}, "mean_difference": -0.55, "mean_absolute_difference_as_percent_of_the_mean_size": 12.2, "mean_absolute_difference_in_changes_between_members_as_percent_of_their_mean_size": 26.5}, "HSE06 against r²SCAN+rVV10": {"on_each_member's_sign": {"agree": 3, "disagree": 0}, "on_each_pair's_order": {"agree": 3, "disagree": 0}, "mean_difference": 1.07, "mean_absolute_difference_as_percent_of_the_mean_size": 23.8, "mean_absolute_difference_in_changes_between_members_as_percent_of_their_mean_size": 37.7}}}, {"quantity": "the tetragonal phase's mean static permittivity", "methods_and_checks": ["DFT, for one domain at 0 K, from structures that the learned potential PET-MAD proposed. Each functional has its own relaxations. Against measurements, the static permittivity of stress-free cells in r²SCAN+rVV10 had errors of −31 to +145% (8 values) in HfO2 and its alloys and −11 to +27% (6 values) in ZrO2 and its alloys."], "members": [{"member": "n = 0 (Zr30Sc2O63)", "r²SCAN+rVV10": 44.1, "r²SCAN": 51.1, "PBEsol": 47.5, "LDA": 37.8, "HSE06": 47.6}, {"member": "n = 1 (Zr30Sc2O62)", "r²SCAN+rVV10": 42.7, "r²SCAN": 48.6, "PBEsol": 46.5, "LDA": 37.9, "HSE06": 45.9}, {"member": "n = 2 (Zr30Sc2O61)", "r²SCAN+rVV10": 40.9, "r²SCAN": 44.6, "PBEsol": 45.2, "LDA": 38.8, "HSE06": 41.9}], "agreement": {"margin": 0.4, "all methods": {"on_each_member's_sign": {"agree": 3, "disagree": 0}, "on_each_pair's_order": {"agree": 0, "disagree": 2, "too_close_to_tell": 1}}, "r²SCAN against r²SCAN+rVV10": {"on_each_member's_sign": {"agree": 3, "disagree": 0}, "on_each_pair's_order": {"agree": 3, "disagree": 0}, "mean_difference": 5.53, "mean_absolute_difference_as_percent_of_the_mean_size": 13.0, "mean_absolute_difference_in_changes_between_members_as_percent_of_their_mean_size": 103.1}, "PBEsol against r²SCAN+rVV10": {"on_each_member's_sign": {"agree": 3, "disagree": 0}, "on_each_pair's_order": {"agree": 3, "disagree": 0}, "mean_difference": 3.83, "mean_absolute_difference_as_percent_of_the_mean_size": 9.0, "mean_absolute_difference_in_changes_between_members_as_percent_of_their_mean_size": 28.1}, "LDA against r²SCAN+rVV10": {"on_each_member's_sign": {"agree": 3, "disagree": 0}, "on_each_pair's_order": {"agree": 0, "disagree": 2, "too_close_to_tell": 1}, "mean_difference": -4.4, "mean_absolute_difference_as_percent_of_the_mean_size": 10.3, "mean_absolute_difference_in_changes_between_members_as_percent_of_their_mean_size": 131.2}, "HSE06 against r²SCAN+rVV10": {"on_each_member's_sign": {"agree": 3, "disagree": 0}, "on_each_pair's_order": {"agree": 3, "disagree": 0}, "mean_difference": 2.57, "mean_absolute_difference_as_percent_of_the_mean_size": 6.0, "mean_absolute_difference_in_changes_between_members_as_percent_of_their_mean_size": 78.1}}}, {"quantity": "the monoclinic phase's mean static permittivity", "methods_and_checks": ["DFT, for one domain at 0 K, from structures that the learned potential PET-MAD proposed. Each functional has its own relaxations. Against measurements, the static permittivity of stress-free cells in r²SCAN+rVV10 had errors of −31 to +145% (8 values) in HfO2 and its alloys and −11 to +27% (6 values) in ZrO2 and its alloys."], "members": [{"member": "n = 0 (Zr30Sc2O63)", "r²SCAN+rVV10": 19.3, "r²SCAN": 19.7, "PBEsol": 20.2, "LDA": 19.1, "HSE06": 18.9}, {"member": "n = 1 (Zr30Sc2O62)", "r²SCAN+rVV10": 19.4, "r²SCAN": 19.8, "PBEsol": 20.3, "LDA": 19.2, "HSE06": 18.9}, {"member": "n = 2 (Zr30Sc2O61)", "note": "Its own record lists a doubt. In LDA the monoclinic phase's gap is under 0.6 eV, where a functional's error in the gap can weigh heavily on the responses.", "r²SCAN+rVV10": 19.7, "r²SCAN": 20.1, "PBEsol": 21.0, "LDA": 20.0, "HSE06": 19.1}], "agreement": {"margin": 0.2, "all methods": {"on_each_member's_sign": {"agree": 3, "disagree": 0}, "on_each_pair's_order": {"agree": 0, "disagree": 0, "too_close_to_tell": 3}}, "r²SCAN against r²SCAN+rVV10": {"on_each_member's_sign": {"agree": 3, "disagree": 0}, "on_each_pair's_order": {"agree": 2, "disagree": 0, "too_close_to_tell": 1}, "mean_difference": 0.4, "mean_absolute_difference_as_percent_of_the_mean_size": 2.1, "mean_absolute_difference_in_changes_between_members_as_percent_of_their_mean_size": 0.0}, "PBEsol against r²SCAN+rVV10": {"on_each_member's_sign": {"agree": 3, "disagree": 0}, "on_each_pair's_order": {"agree": 2, "disagree": 0, "too_close_to_tell": 1}, "mean_difference": 1.03, "mean_absolute_difference_as_percent_of_the_mean_size": 5.3, "mean_absolute_difference_in_changes_between_members_as_percent_of_their_mean_size": 100.0}, "LDA against r²SCAN+rVV10": {"on_each_member's_sign": {"agree": 3, "disagree": 0}, "on_each_pair's_order": {"agree": 2, "disagree": 0, "too_close_to_tell": 1}, "mean_difference": -0.0333, "mean_absolute_difference_as_percent_of_the_mean_size": 1.2, "mean_absolute_difference_in_changes_between_members_as_percent_of_their_mean_size": 125.0}, "HSE06 against r²SCAN+rVV10": {"on_each_member's_sign": {"agree": 3, "disagree": 0}, "on_each_pair's_order": {"agree": 0, "disagree": 0, "too_close_to_tell": 3}, "mean_difference": -0.5, "mean_absolute_difference_as_percent_of_the_mean_size": 2.6, "mean_absolute_difference_in_changes_between_members_as_percent_of_their_mean_size": 50.0}}}]}